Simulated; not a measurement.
{"formula": "NaFe2(HPO4)(PO4)", "space_group": "P-1", "property": "lattice thermal conductivity", "of": {"temperature_K": 300}, "method": {"name": "the phonons' Boltzmann equation with three-phonon, four-phonon and isotope scattering but none by spins, and wave-like tunnelling between branches, on forces from r²SCAN+U", "program": "The DFT code, phono3py 4.13 and FourPhonon 1.3, with our own scripts for the force constants", "known_error": "In our test of r²SCAN near 300 K on 7 crystals with such strongly damped phonons, it was typically a factor of 1.4 from the measured value, and mostly too low. None of those was a metal or a magnet, or held hydrogen."}, "notes": ["The crystal is taken as perfectly ordered, and any mixing of its elements on one kind of site, as in a solid solution, would usually lower the conductivity, and greatly if their masses differ widely.", "The conductivity is a mean over directions, for the perfect lattice as it is at 0 K, whether or not that survives to this temperature.", "The force constants were fitted to the forces in 142 randomly displaced supercells, with Born charges found by perturbation theory with PBEsol+U, on the crystal as relaxed in that, with a U of 3.5 eV on Fe.", "The forces are those of the ferrimagnetic state that was calculated, at 0 K. Heat that the spins carry is left out, and so is their scattering of phonons. That scattering would lower the lattice's part, above all where the spins are disordered. In our test at 300 K, MnF₂, MnO and MnTe, and NiO and Fe₂O₃ with a U, came out at 0.7 to 1.4 times their measured conductivities, but Cr₂O₃ at 3.4 times.", "The strongest bonds set the cubic forces' share, which says little of a loosely held atom.", "The carriers' medians are weighted by the heat that each mode carries, and that of the free path needn't be the product of the other two. These medians follow whichever modes still carry the heat, so more scattering can raise them.", "Branches are counted from the lowest at each wavevector.", "The phonons' mesh has 225 wavevectors, and a listed mode's share of the heat is that of all its equivalent wavevectors together. The modes nearest Γ also stand for the longer waves that the mesh misses, so their shares, and those of the lowest frequencies, depend on the mesh. The four-phonon rates are sampled at random, so the lifetime and share of a mode that is scattered mostly that way can be far off.", "Tunnelling between branches is in the conductivity, and is left out of the shares of the heat and of the medians.", "Hydrogen's zero-point motion is large, and its effect on the force constants is left out. In our test, r²SCAN gave LiH 1.5 times its measured conductivity, and NaH 3 times a pressed pellet's.", "An element's sites are numbered in the order in which the structure lists them.", "The heat capacity and the diffusivity too are the vibrations' alone.", "Wavevectors q are in the reciprocal axes of the conventional cell.", "The remaining notes are on the crystal's structure and ground state.", "In our tests on oxides, the gap in r²SCAN with a U missed measured ones by 0.5 eV on average, and was about as often too wide as too narrow.", "r²SCAN+U can choose the wrong magnetic order, or give one to a crystal that really has none."], "caution": "Some of these results are doubtful; see the notes after them.", "structure": {"cell": {"a": 5.192, "b": 8.501, "c": 8.866, "alpha": 94.53, "beta": 100.69, "gamma": 105.28}, "sites": [["Na", "2i", 0.0745, 0.313, 0.3133], ["Fe", "2i", 0.1839, 0.8804, 0.0931], ["Fe", "2i", 0.2779, 0.396, 0.7271], ["H", "2i", 0.4256, 0.9383, 0.624], ["P", "2i", 0.3517, 0.7473, 0.4263], ["P", "2i", 0.3781, 0.2571, 0.063], ["O", "2i", 0.1001, 0.6005, 0.365], ["O", "2i", 0.2069, 0.2587, 0.899], ["O", "2i", 0.1895, 0.1185, 0.1289], ["O", "2i", 0.3034, 0.8238, 0.584], ["O", "2i", 0.348, 0.7736, 0.9469], ["O", "2i", 0.38, 0.8792, 0.3171], ["O", "2i", 0.3893, 0.3085, 0.5396], ["O", "2i", 0.4167, 0.4178, 0.166]], "relaxed_in": "r²SCAN+U (U = 2.5 eV on Fe)", "starting_structure": "a calculated one from the Materials Project"}, "values": {"conductivity_W_per_m_K": 1.2, "conductivity_by_axis_W_per_m_K": {"a": 1.4, "b": 1.2, "c": 1.0}, "principal_conductivities_W_per_m_K": [0.99, 1.2, 1.5], "isotopically_pure_conductivity_W_per_m_K": 1.2, "conductivity_in_100_nm_grains_W_per_m_K": 1.1, "conductivity_by_axis_within_one_100_nm_grain_W_per_m_K": {"a": 1.2, "b": 1.0, "c": 0.91}, "frequency_below_which_heat_is_carried_in_100_nm_grains_cm-1": {"50%": 42, "90%": 153}, "percent_of_heat_by_the_lowest_three_branches_in_100_nm_grains": 72, "lattice_thermal_diffusivity_mm2_per_s": 0.59, "isochoric_heat_capacity_MJ_per_m3_K": 2.06, "heat_carriers": {"median_free_path_nm": 11, "median_speed_km_per_s": 2.4, "median_lifetime_ps": 4.5, "percent_of_heat_capacity_that_carries_half_the_heat": 0.65}, "frequency_below_which_heat_is_carried_cm-1": {"50%": 38, "90%": 130}, "percent_of_heat_by_frequency_cm-1": {"0 to 25": 23, "25 to 50": 43, "50 to 75": 15, "75 to 100": 5, "100 to 125": 3, "125 to 150": 2, "150 to 175": 1, "175 to 200": 1, "200 to 225": 1, "over 225": 5}, "percent_of_heat_by_branch": {"1": 26, "2": 31, "3": 20, "4": 3, "5": 3, "6": 2, "7 to 84": 16}, "modes_that_carry_the_most_heat": [{"branch": 2, "at": "q = (0, 0, 1/5)", "equivalent_wavevectors": 2, "frequency_cm-1": 20, "speed_km_per_s": 3.1, "lifetime_ps": 17, "percent_of_heat": 3.8}, {"branch": 1, "at": "q = (0, 1/5, 0)", "equivalent_wavevectors": 2, "frequency_cm-1": 14, "speed_km_per_s": 2.4, "lifetime_ps": 24, "percent_of_heat": 3.4}, {"branch": 3, "at": "q = (1/9, 0, 0)", "equivalent_wavevectors": 2, "frequency_cm-1": 37, "speed_km_per_s": 4.7, "lifetime_ps": 6.2, "percent_of_heat": 2.9}, {"branch": 3, "at": "q = (0, 0, 1/5)", "equivalent_wavevectors": 2, "frequency_cm-1": 32, "speed_km_per_s": 4.0, "lifetime_ps": 7.8, "percent_of_heat": 2.9}, {"branch": 2, "at": "q = (1/9, 0, 0)", "equivalent_wavevectors": 2, "frequency_cm-1": 20, "speed_km_per_s": 2.9, "lifetime_ps": 16, "percent_of_heat": 2.8}, {"branch": 2, "at": "q = (1/9, 0, −1/5)", "equivalent_wavevectors": 2, "frequency_cm-1": 27, "speed_km_per_s": 2.7, "lifetime_ps": 16, "percent_of_heat": 2.6}, {"branch": 2, "at": "q = (0, 1/5, 0)", "equivalent_wavevectors": 2, "frequency_cm-1": 19, "speed_km_per_s": 2.6, "lifetime_ps": 15, "percent_of_heat": 2.5}, {"branch": 3, "at": "q = (0, 1/5, 0)", "equivalent_wavevectors": 2, "frequency_cm-1": 38, "speed_km_per_s": 4.5, "lifetime_ps": 5.1, "percent_of_heat": 2.5}], "heat_capacity_weighted_anharmonic_linewidth_percent_of_frequency": 5.7, "cubic_forces_at_classical_thermal_displacements_percent_of_harmonic": 15, "four_phonon_percent_of_heat_carrying_phonons_scattering": 22, "tunnelling_percent_of_conductivity": 34}, "ground_state": {"method": "r²SCAN+U", "program": "dft", "energy_above_hull_meV_per_atom": 22, "magnetic_order": "ferrimagnetic"}, "notes_on_the_results": {"notes": ["The direction of the lowest principal value lies 27° from c.", "The conductivity would be 23% higher without four-phonon scattering, and unchanged in the relaxation-time approximation.", "Our own correction for the longest sound waves, which phono3py's mesh samples poorly, gives 12% of the conductivity.", "The grains' walls are taken to scatter every phonon. The conductivity in grains includes 0.41 W/(m K) of tunnelling, which was calculated again with the walls' scattering added to the modes' widths. The values by axis within one grain include tunnelling.", "Tunnelling isn't calculated again for the mean values without four-phonon scattering and with one isotope of each element, but is held at 0.41 W/(m K).", "By the fitted force constants, the lowest optical mode at Γ is 59 cm⁻¹, with 42% of its kinetic energy on Fe (29% on Fe2 and 13% on Fe1), 39% on O and 16% on P; and the lowest mode of the waves that double the cell, at q = (0, 0, 1/2), is 33 cm⁻¹, with 40% of its kinetic energy on Fe (24% on Fe1 and 16% on Fe2), 38% on O and 18% on P (12% on P2). Under 40 cm⁻¹ the fit can be off by tens of cm⁻¹, and can hide a weak instability. A mode can be low because its atoms are heavy, so these shares needn't show which atom is held most loosely.", "At 300 K its phonons are strongly damped. Heat then also shifts their frequencies, which is left out, and can change the value by a third or more.", "A separate calculation of its harmonic spectrum, by frozen waves, found no imaginary mode at its own wavevectors.", "The remaining notes are on the crystal's structure and ground state.", "Its opposed Fe moments are equal, as in an antiferromagnet, and it counts as ferrimagnetic only because no symmetry relates their sites."]}, "run_times": {"this_property": ["Drawing of randomly displaced supercells: 3 s on 4 vCPUs (AMD EPYC).", "r²SCAN+U single point, 146 runs (spin-polarised): from 29 s (84 atoms, 4 k-points) to 9.9 min (140 atoms, 6 k-points) on 16 vCPUs (Intel Xeon), summing to 6.0 h.", "PBEsol+U single point, 2 runs (28 atoms, 24 k-points, spin-polarised): 28 to 35 s each on 4 vCPUs (Intel Xeon).", "PBEsol+U single point (28 atoms, 112 k-points, spin-polarised): 54 s on 16 vCPUs (Intel Xeon).", "PBEsol+U search for the lowest filling of the orbitals (28 atoms, 12 k-points, spin-polarised, light settings): 84 s on 4 vCPUs (Intel Xeon).", "PBEsol+U relaxation (28 atoms, 24 k-points, spin-polarised, 8 steps): 26 s on 16 vCPUs (Intel Xeon).", "PBEsol+U single point with band energies, 2 runs (28 atoms, 112 k-points, spin-polarised): 57 s (bands at 113 k-points) and 61 s (bands at 44 k-points) on 16 vCPUs (Intel Xeon).", "PBEsol+U DFPT permittivity and Born charges with their ground state (28 atoms, 24 k-points, spin-polarised): 15 min on 16 vCPUs (Intel Xeon).", "phono3py and FourPhonon, phonon Boltzmann transport with three-phonon scattering and randomly sampled four-phonon processes, after a fit of force constants to given forces (28 atoms, 225 three-phonon q-points): 23 min on 32 vCPUs (Intel Xeon).", "Together these used 114 vCPU-hours."]}}